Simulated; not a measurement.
{"formula": "GeTe", "space_group": "R3m", "property": "relaxed structure and ground state", "method": {"name": "r²SCAN+D4", "program": "dft", "in_general": "The crystal is relaxed with density functional theory in a plane-wave PAW code, using r²SCAN+D4, with spin. That is r²SCAN, a meta-GGA functional, with the D4 correction for dispersion forces. DFT starts from a learned potential's guess (PET-MAD or PET-OMat) where that lies near the starting structure, and from the starting structure too where the guess goes far. A few collinear magnetic orders are tried wherever a moment survives, and the relaxation keeps the starting symmetry unless such an order lowers it. All this is at 0 K, for perfectly ordered crystals, without zero-point energy, spin–orbit coupling or a Hubbard U. D4 adds an attraction between pairs of atoms, whose strength goes by their elements, their numbers of neighbours and their estimated charges, and a term for triples. For many elements the pairs' strength can change abruptly with the number of neighbours, which put steps of up to 40 meV per atom in the energies of their measured crystals as we scaled the cells. Such steps turned up with Be, Na, Mg, K, Ca, Cr, Mn, Fe, Co, Ni, Rb, Sr, Tc, Ru, Pd, In, Sn, Cs, Ba, Eu, Re, Os, Tl and Pb, though seldom with some of them. Smaller ones, of up to about 7 meV per atom, also turned up with some of the other elements, most often Mo and W.", "caveats": ["Spin–orbit coupling, which is left out, may narrow or close this gap. In our tests on 257 tellurides, pooled over methods from PBE and r²SCAN to hybrids and G₀W₀, it took 0.2 eV off the gap in the median, and up to 0.6."]}, "values": {"volume_Å3_per_atom": 27.99, "density_g_per_cm3": 5.94, "formation_energy_eV_per_atom": -0.044, "band_gap_eV": 0.57, "least_direct_gap_eV": 0.87, "magnetic_order": "none"}, "structure": {"cell": {"a": 4.178, "c": 11.107}, "sites": [["Ge", "3a", 0, 0, 0], ["Te", "3a", 0, 0, 0.4627]], "relaxed_in": "r²SCAN+D4", "starting_structure": "a calculated one from the Materials Project", "before_relaxation": {"space_group": "R3m", "cell": {"a": 4.189, "c": 11.037}, "sites": [["Ge", "3a", 0, 0, 0], ["Te", "3a", 0, 0, 0.4634]]}}, "notes_on_the_results": {"notes": ["Relaxed GeTe: space group R3m, 2 atoms in the primitive cell, 27.99 Å³ per atom, 5.94 g/cm³", "Neighbours: Ge has 6 Te (3 at 2.81 and 3 at 3.31 Å). Te has 6 Ge (3 at 2.81 and 3 at 3.31 Å).", "The strongest bonds, judged by their lengths, form layers, and the shortest contact between those is Ge–Te at 3.31 Å. The longer bonds between the layers would make it count as three-dimensional if all were about 0.1 Å shorter, so calling it layered says little about how firmly the layers hold.", "Formation energy: −0.044 eV per atom, from Ge (space group Fd-3m) and trigonal Te (space group P3_121).", "Magnetism: no moments survive from a start with parallel spins.", "Band gap (r²SCAN+D4): 0.57 eV, indirect, from a point near k = (0.16, 0, 0.83) to the zone-boundary point k = (0.5, 0, 0.5). The least direct gap is 0.87 eV, at the zone-boundary point k = (0.5, 0, 0.5). Spin–orbit coupling, which is left out, may narrow or close this gap. In our tests on 257 tellurides, pooled over methods from PBE and r²SCAN to hybrids and G₀W₀, it took 0.2 eV off the gap in the median, and up to 0.6. Here k is in the reciprocal axes of the conventional cell."]}, "run_times": {"this_calculation": ["r²SCAN+D4 single point (2 atoms, 196 k-points, spin-polarised): 4 s on 4 vCPUs (AMD EPYC 9R45).", "r²SCAN+D4 relaxation, 2 runs (2 atoms): 7 s (7×7×7 k-mesh, 7 steps) and 11 s (9×9×9 k-mesh, 6 steps) on 4 vCPUs (Intel Xeon 6975P-C).", "r²SCAN+D4 single point with band energies, 4 runs (2 atoms, 432 k-points): from 4 s (bands at 37 k-points) to 9 s (bands at 249 k-points) on 4 vCPUs, summing to 22 s.", "Together these used 2.9 vCPU-minutes."]}}